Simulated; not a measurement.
{"formula": "TlMgRu2O8", "space_group": "C2/m", "property": "electric field gradients and quadrupole couplings", "method": {"name": "r²SCAN", "program": "dft", "known_error": "In our tests on 74 crystals, none a known magnet or with a U, 83 quadrupole couplings lay typically 10% from the measured ones, but small ones can be far off, and in four salts with nearly degenerate d orbitals Fe's Mössbauer splittings were mostly 1.6 to 3 times too large."}, "notes": ["The gradients are for atoms at rest. Vzz is the tensor's principal value of largest size. A coupling is the size of eQVzz/h, for the isotope's tabulated quadrupole moment Q (Stone, IAEA, INDC(NDS)-0833, 2021). A site's number counts its element's sites in the structure's order.", "Spin–orbit coupling is left out, which can move the gradients at and beside Tl. In our tests it moved some heavy elements' by next to nothing, and Bi's in Bi₂Se₃ by over half.", "We haven't compared a gradient at Tl with measurement, so the known error doesn't cover it.", "The gradients are those of the magnetic state, whose order, uneven filling of the orbitals or slight distortion can give a site a gradient or an asymmetry that the structure's symmetry forbids. Where it makes a site's atoms differ, the largest is given. An NQR line leaves out the hyperfine field of that order, which would split it.", "The remaining notes are on the crystal's structure and ground state.", "Without a U, r²SCAN can turn an insulating oxide or halide with moments into a metal.", "The magnetic orders were compared without spin–orbit coupling, which is strong on Ru, and can change which is lowest.", "r²SCAN can give a metal moments that are too large, or that the real one lacks, and can choose the wrong order."], "caution": "Some of these results are doubtful; see the notes after them.", "structure": {"cell": {"a": 8.714, "b": 5.79, "c": 7.8, "beta": 94.96}, "sites": [["Tl", "2a", 0, 0, 0], ["Mg", "2c", 0, 0, 0.5], ["Ru", "4i", 0.3791, 0, 0.7098], ["O", "4i", 0.2343, 0, 0.5419], ["O", "4i", 0.3154, 0, 0.9134], ["O", "8j", 0.0107, 0.2476, 0.3084]], "relaxed_in": "r²SCAN", "starting_structure": "a calculated one from the Alexandria database"}, "values": {"sites": {"Tl": {"Vzz_1e21_V_per_m2": -11.5, "asymmetry": 0.01}, "Mg": {"Vzz_1e21_V_per_m2": -0.4, "asymmetry": 0.39, "Vzz_axis": "towards a neighbouring O", "isotope": "25Mg", "quadrupole_coupling_size_MHz": 1.91, "highest_NQR_line_MHz": 0.557}, "Ru": {"Vzz_1e21_V_per_m2": -2.14, "asymmetry": 0.85, "isotope": "101Ru", "quadrupole_coupling_size_MHz": 23.8, "highest_NQR_line_MHz": 6.46}, "O1": {"Vzz_1e21_V_per_m2": 7.87, "asymmetry": 0.5, "isotope": "17O", "quadrupole_coupling_size_MHz": 4.87, "highest_NQR_line_MHz": 1.4}, "O2": {"Vzz_1e21_V_per_m2": 7.76, "asymmetry": 0.29, "isotope": "17O", "quadrupole_coupling_size_MHz": 4.8, "highest_NQR_line_MHz": 1.42}, "O3": {"Vzz_1e21_V_per_m2": 8.88, "asymmetry": 0.31, "isotope": "17O", "quadrupole_coupling_size_MHz": 5.5, "highest_NQR_line_MHz": 1.62}}}, "ground_state": {"method": "r²SCAN", "program": "dft", "energy_above_hull_meV_per_atom": 124, "magnetic_order": "ferromagnetic"}, "notes_on_the_results": {"notes": ["At Tl, Ru, O1, O2 and O3, a coarser mesh of k-points may change the gradient by up to a quarter, or by 0.04 × 10²¹ V/m² where it is small.", "Where the asymmetry is near 1, Vzz's sign and axis say little."]}, "run_times": {"this_property": ["r²SCAN single point with electric field gradients, 2 runs (12 atoms, spin-polarised): 70 s (480 k-points) and 76 s (968 k-points) on 16 vCPUs (Intel Xeon)."]}}